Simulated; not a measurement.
{"step": "SiCl3CH3* → SiCl2CH3* + Cl*", "face": "ZrSi₂(021)", "about": "Part of a network of reactions for the thermal atomic layer deposition of ZrSi2 on itself. The slab was cut from the crystal at rev-vdW-DF2's lattice (a = 3.698, b = 14.789, c = 3.674 Å), and is 8.9 Å thick, with its lowest 56% of atoms held and Si outermost. In rev-vdW-DF2 it had the lowest surface energy, by only 2.8%, of 36 endings of 9 low-index faces that aren't polar, each in its smallest cell, at chemical potentials midway between those of the film's equilibria with its two neighbouring solids. In rev-vdW-DF2's tests of this slab with Cl, CO and an adatom, a finer k-mesh than the energies' moved an energy of adsorption by up to 0.02 eV (1.3%), a wider cell (where the site was the same) by 0.03 eV (2.3%), and more held layers by 0.10 eV (7.1%), where the percentages are of those energies' mean size. By rev-vdW-DF2's static energies this ending would take up more Si even at the film's Si-poor limit, so a lone fragment here binds to a face that would probably be partly covered.", "method": "Plane-wave PAW DFT in our DFT code. rev-vdW-DF2 made the structures and vibrations, from starts that learned potentials proposed, and r²SCAN+rVV10, optB88-vdW and RPBE are single points on those structures. optB88-vdW is close kin to rev-vdW-DF2, so their agreement shows little, and RPBE has no dispersion, so it binds large fragments too weakly. A star marks what is adsorbed. Each fragment is alone in its cell on a clean face, where a film that grows is crowded and rough. Energies are electronic, with no zero-point energy unless they say so. The slab is Zr18Si36, with its lowest 30 atoms held, in a cell of 0.92 nm² by 27.5 Å, with a dipole correction. Its k-mesh is 2×2 shifted for structures and 3×3 for energies, which are extrapolated from a Gaussian smearing of 0.2 eV. Each energy had a search for lower electronic states. rev-vdW-DF2's also tested for a magnet, and the other methods have spin only where it found one. Wavenumbers are with the slab held still, so by the reduced mass the stretch of a bond to one of its atoms is too low, by up to about half where that atom is much the lighter. Reactants and products are each at their lowest found, and apart, from runs that aren't among those timed here. For a metal complex that any cycle doses, a whole silane, H2, O2, O3 and N2O, that is only among the forms in which it lands from the gas. Free molecules and solids were relaxed in rev-vdW-DF2 too, in cells and meshes of their own, and each method has one cutoff for them and the slab. Atoms count as bonded within 1.22 times the sum of their covalent radii plus 0.1 Å, and hollows of different stacking aren't told apart.", "search": "The learned potential PET-MAD began 18 scans and 40 guesses with the bonds half made, and refined the lowest, which it also tried at 24 other places. Another learned potential climbed from 32 copies of the lowest tops. DFT tried 3 of the lowest paths, and a lower one may exist. Moves between sites and conformers are taken to be faster than the step. One calculator jumped between all these structures, which is the likely cause of any warning on its trajectory's energy.", "known_errors": ["Against 15 barriers of small molecules on Ru, Rh, Ir and NiAl, derived from measurements (three are those of functionals that match molecular beams, one of them RPBE), the mean absolute error was 0.41 eV (46% of the mean size) in rev-vdW-DF2, 0.50 (55%) in r²SCAN+rVV10, 0.35 (39%) in optB88-vdW and 0.16 (18%) in RPBE. On average rev-vdW-DF2 put the 7 from the gas 0.56 eV (77%) too low, the 5 splittings on the surface 0.29 eV (31%) too low and the 3 recombinations 0.28 eV (22%) too high. In rev-vdW-DF2, 29 differences between them of over 0.2 eV (0.87 on average) were 58% off, and 86% had the right sign. So rev-vdW-DF2 missed our pass mark (0.2 eV and 25%, with differences under 50% off and 85% right in sign). RPBE met it. Trends between faces are barely tested. No measured case had a halogen, a precursor or a large ligand, or was on Mo or a silicide.", "A random 162 steps were searched again on PET-MAD alone, about three times as hard and from another seed. In rev-vdW-DF2 its top was over 0.1 eV lower (about 14% of a typical barrier) in 24, and that much higher in 11. Only 10 of the lower ones were converged saddles that lead to the products, and those were at most 0.5 eV lower.", "As a test of the program alone, VASP made r²SCAN+rVV10 single points on the same structures for 1099 steps of smaller fragments without spin. Its barriers differed from our DFT code's by a mean 0.004 eV (0.6% of their mean size), and by at most 0.03."], "outcome": "The top is a saddle that was converged on DFT's forces, with a negative curvature along its mode. DFT relaxations from its two sides gave the structures before and after it. Those could stop at 0.05 eV/Å, so either may be a shelf and no true minimum. It's the highest point of a path of several stages, not all of which DFT followed. The reactants are still whole on both sides of this saddle, so it only changes how they're bound. A further search went on from there towards the products, and its top lies 0.78 eV lower in rev-vdW-DF2.", "top_above_the_reactants_eV": {"rev-vdW-DF2": 0.3, "r²SCAN+rVV10": 0.36, "optB88-vdW": 0.35, "RPBE": 0.79, "range": "0.49 eV, 109% of their mean size (0.06 eV without RPBE)"}, "top_above_the_free_molecule_eV": {"rev-vdW-DF2": -0.1, "r²SCAN+rVV10": -0.05, "optB88-vdW": -0.16, "RPBE": 0.99, "range": "1.15 eV, 354% of their mean size (0.11 eV without RPBE)", "signs": "differ, but only by RPBE's"}, "reaction_energy_eV": {"rev-vdW-DF2": -1.54, "r²SCAN+rVV10": -1.64, "optB88-vdW": -1.46, "RPBE": -0.94, "range": "0.70 eV, 50% of their mean size (0.18 eV without RPBE)", "signs": "agree"}, "rates": {"about": "By transition-state theory, at kT/h over the highest in free energy of the top and the two sides, with no tunnelling, diffusion or count of equivalent paths. Where two fragments meet, a constant is per site, and is to be multiplied by both coverages. The adsorbate's atoms vibrate harmonically on a rigid slab, with imaginary modes and those under 50 cm⁻¹ raised to that, which understates the entropy of what is loosely bound.", "°C": [200, 300, 400], "forward": {"rev-vdW-DF2_zero_point_change_to_the_top_eV": -0.02, "rev-vdW-DF2_prefactor_over_the_top_at_300_°C_per_s": "6.3e+11", "log10_rate_constant_per_s": {"rev-vdW-DF2": [8.7, 9.3, 9.7], "r²SCAN+rVV10": [8.1, 8.7, 9.2], "optB88-vdW": [8.2, 8.9, 9.3], "RPBE": [3.5, 5.0, 6.0], "range": [5.2, 4.3, 3.7], "range_without_RPBE": [0.6, 0.6, 0.5]}}, "backward": {"rev-vdW-DF2_zero_point_change_to_the_top_eV": 0.0, "rev-vdW-DF2_prefactor_over_the_top_at_300_°C_per_s": "3.4e+12", "log10_rate_constant_per_s": {"rev-vdW-DF2": [-7.1, -3.7, -1.2], "r²SCAN+rVV10": [-8.8, -5.1, -2.5], "optB88-vdW": [-6.7, -3.3, -1.0], "RPBE": [-5.9, -2.6, -0.4], "range": [2.9, 2.5, 2.1], "range_without_RPBE": [2.1, 1.8, 1.5]}}, "from_the_gas": {"about": "Of an ideal gas that is trapped at every collision, and then either leaves or takes this step, on 15 sites a nm².", "collisions_per_site_and_s_at_10_Pa": [6600.0, 6000.0, 5500.0], "log10_chance_per_collision": {"rev-vdW-DF2": [-3.6, -3.6, -3.6], "r²SCAN+rVV10": [-4.1, -4.1, -4.0], "optB88-vdW": [-3.0, -3.1, -3.1], "RPBE": [-15.3, -13.3, -11.8], "range": [12.3, 10.2, 8.7], "range_without_RPBE": [1.1, 1.0, 0.9]}}}, "in_rev-vdW-DF2": {"apart": {"SiCl3CH3*": "no bond to the slab", "SiCl2CH3*": "Si to 1 Si; Cl to 1 Zr", "Cl*": "Cl to 1 Si and 1 Zr"}, "along_the_path": {"before": {"eV_against_the_top_on_the_structures_mesh": -0.27, "parting_Si5–Cl6_Å": 2.06, "bonded": "no bond to the slab"}, "top": {"eV_against_the_top_on_the_structures_mesh": 0.0, "parting_Si5–Cl6_Å": 2.13, "bonded": "Cl to 1 Zr (×2)"}, "after": {"eV_against_the_top_on_the_structures_mesh": -0.79, "parting_Si5–Cl6_Å": 2.45, "bonded": "Si to 1 Si; Cl to 1 Zr (×2)"}}, "at_the_top": {"bonds_to_the_slab_Å": {"Cl6–Zr(s)": [3.14], "Cl8–Zr(s)": [3.03]}, "own_bonds_Å": {"C1–H2": 1.1, "C1–H3": 1.1, "C1–H4": 1.1, "C1–Si5": 1.86, "Si5–Cl6": 2.13, "Si5–Cl7": 2.08, "Si5–Cl8": 2.12}, "bader_charge_e": -0.19, "bader_charges_e": {"C1": -0.75, "H2": 0.05, "H3": 0.05, "H4": 0.04, "Si5": 2.65, "Cl6": -0.74, "Cl7": -0.73, "Cl8": -0.76}, "work_function_eV": {"clean": 4.95, "with_it": 4.84}, "d_band_centre_of_the_bonded_atoms_when_clean_eV": 1.3, "largest_move_of_a_slab_atom_Å": 0.16, "wavenumbers_cm-1": "77i 26 40 55 79 86 139 148 172 202 214 229 359 460 474 713 783 798 1231 1382 1390 2934 3018 3025", "structure_Å": "C1 0.00 0.00 2.61; H2 -0.13 0.93 2.04; H3 0.20 0.23 3.67; H4 0.85 -0.55 2.19; Si5 -1.53 -1.05 2.51; Cl6 -1.27 -3.05 1.81; Cl7 -2.04 -1.52 4.47; Cl8 -3.33 -0.06 1.96; Zr(s) -0.60 -3.52 -1.22; Zr(s) -3.49 0.64 -0.98"}}, "notes": ["SiCl3CH3* is taken as it lands from the gas, with no full bond from its Si to the slab. A form with one may be much lower, and may be the one in which it lands on another face.", "In RPBE the reactant lies above the free molecule at this structure, so that method's rates here mean little."], "run_times": ["a search for a fragment's poses with the learned potential PET-MAD (62 atoms): 676 s on 16 vCPUs (Intel Xeon).", "a search for a step's saddles with the learned potential PET-MAD, 2 runs (62 atoms): 328 to 908 s each on 16 vCPUs (AMD EPYC).", "rev-vdW-DF2 search for a saddle and its ends in our DFT code, with the learned potential PET-MAD choosing the steps, 3 runs (62 atoms): 294 to 745 s each on 16 vCPUs (AMD EPYC).", "rev-vdW-DF2 relaxation of a slab in our DFT code (54 atoms): 18 s on 16 vCPUs (AMD EPYC).", "rev-vdW-DF2 single point on a slab in our DFT code, with a search for lower electronic states, 3 runs (54 to 62 atoms): 10 to 330 s each on 16 vCPUs (AMD EPYC, Intel Xeon).", "r²SCAN+rVV10 single point on a slab in our DFT code, with a search for lower electronic states, 2 runs (54 to 62 atoms): 227 to 241 s each on 16 vCPUs (Intel Xeon).", "optB88-vdW single point on a slab in our DFT code, with a search for lower electronic states, 2 runs (54 to 62 atoms): 59 to 75 s each on 16 vCPUs (AMD EPYC, Intel Xeon).", "RPBE single point on a slab in our DFT code, with a search for lower electronic states, 2 runs (54 to 62 atoms): 21 to 42 s each on 16 vCPUs (AMD EPYC, Intel Xeon).", "searches for saddles and their ends with a learned potential, and not DFT (62 atoms): 17 s on one shared H100.", "rev-vdW-DF2 force constants of an adsorbate by finite differences in our DFT code, 2 runs (62 atoms): 237 to 246 s each on 16 vCPUs (AMD EPYC)."]}